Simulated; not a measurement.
{"material": "amorphous SiO₂/largely crystalline HfO₂ with an oxide layer of 50% Ca and 50% La, at 3.6×10¹⁴ cations/cm²", "family": "thinner and thicker dipole layers between amorphous silica and largely crystalline hafnia", "design": {"dopant": "Ca", "codopant": "La", "share": 50, "cations": 4}, "added_cations_1e14_per_cm2": {"Ca": 1.81, "La": 1.81}, "method": "Learned potentials made this structure. NEP89 quenched the two films, and PET-MAD relaxed them, and then, with every mass set to 25 u, melted the middle of the stack at 5000 K, held it at 3200 K for 4.5 ps, cooled it to 1400 K in 9 ps and then to 100 K, and relaxed it. r²SCAN at 500 eV (PAW, Γ point, dipole correction) then relaxed it for up to 12 steps, towards 0.12 eV/Å. Atoms tagged 0 stayed where the potentials put them, and those tagged 2 moved as one body. The undoped stacks' and crystalline oxides' values were calculated beforehand in the DFT code, with the same PAW files. A threshold shift is the vacuum step of a blank, which is the same stack with a layer of HfO₂, less this stack's. The blank's layer has as many cations as this one. What HSE06 adds to the blank is taken from a blank with eight. No cell was tested for whether bonds still join the silica to the hafnia.", "check_against_measurements": "At this dose the method failed its check. With La, Al and Y, mean shifts from the blank were 0.165 V off, where predicting no shift gives 0.166, though the three came out in the measured order. From the stack with no layer, which wasn't the check's zero, they were 0.05 V off. The measured values were interpolated or scaled from other doses, and the other elements and quantities are unchecked at this one. No measured shift was compared for Ca. Measured with La alone, in other stacks: −55 mV for each 10¹⁴/cm² (Suarez-Segovia et al., IEEE Electron Device Letters), and −0.35 V from a cap of unknown dose (Sato et al., VLSI Symposium 2008).", "limits": "There is no silicon channel, gate metal or fixed charge, and the layer was put at the interface by hand. The potentials have no explicit long-range electrostatics. PET-MAD's energies favour large dipoles more than r²SCAN's do, so it probably exaggerates differences between layers. The slab's free faces can set its gap. The melt's height is fixed by an assumed volume for each oxide, which the added thickness mostly repeats.", "note": "This is one small glass. Its step scatters from glass to glass by 0.6 to 1.2 V, depending on the layer, so only the mean of many is a prediction. A state's shares are as the DFT code divides it among the atoms, and another division would give other shares.", "zero_of_the_shifts": "The blank only adds HfO₂ to HfO₂, which should shift nothing, yet its vacuum step lies 0.21 ± 0.05 V from that of the stack with no layer, for an unknown cause. So the zero of these shifts is unsure by about that much, and those from the blank were mostly more negative than the measured ones.", "threshold_shift_of_all_cells_V": {"mean": -0.35, "standard_error": 0.078, "cells": 127, "mean_from_the_stack_with_no_layer": -0.136}, "r2SCAN": {"vacuum_step_hafnia_less_silica_eV": -1.33, "slab_gap_eV": 4.425, "highest_filled_state_shares": {"O": 0.94, "Si": 0.03, "Hf": 0.01, "La": 0.02, "Ca": 0.0}, "lowest_empty_state_shares": {"O": 0.3, "Si": 0.01, "Hf": 0.29, "La": 0.4, "Ca": 0.0}, "threshold_shift_V": -0.75, "largest_force_left_eV_per_angstrom": 0.102, "dopants": {"Ca": {"effective_coordination_number": 6.64, "oxygen_bond_angstrom": 2.387, "share_of_its_oxygens_on_Si": 0.29, "share_of_its_oxygens_on_Hf": 0.79}, "La": {"effective_coordination_number": 3.93, "oxygen_bond_angstrom": 2.347, "share_of_its_oxygens_on_Si": 0.62, "share_of_its_oxygens_on_Hf": 0.38}}, "Si_O_Si_bridges": 41, "oxygens_on_one_Si": 14, "O_O_bonds": 0}, "structure_from_the_learned_potentials": {"cell_angstrom": [10.5, 10.5, 28.0], "elements": "O O O O O Si O Si O O O O Si O Si O Si O Si O O O O Si O Si Si Si O Si O O O Si O Si Si O Si Si O O Si O O Si O Si O O O O O O O Si Si O O O O Si O O O O O O Si O O Si O Hf O O O O Hf Hf O O Hf O O Hf O O Hf O Hf O O O O O Hf O Hf O O O O O O O Hf O O O Hf Hf Hf O O Hf O Hf Hf O O O Hf Hf Hf O O O O O O Hf Hf Hf O O Hf O O O O O O Hf La Ca O O O O O Ca La", "tags": "000101110101011001100000000101101110000000101101110011000101111110111101122221211211221121212222121122221221211221121212221111222112111211111212111111111", "positions_angstrom": [[1.98, 3.914, 7.986], [7.871, 2.614, 8.104], [5.545, 5.747, 6.608], [4.444, 6.83, 9.144], [4.013, 0.08, 6.028], [0.034, 8.303, 15.702], [3.424, 4.981, 10.556], [0.452, 4.569, 11.748], [9.98, 6.447, 5.226], [6.594, 2.663, 11.935], [4.756, 4.007, 8.376], [3.432, 4.016, 16.296], [0.583, 4.335, 8.716], [5.847, 8.691, 10.542], [2.991, 8.922, 11.977], [0.914, 9.46, 8.966], [7.845, 2.907, 6.489], [0.272, 2.968, 11.825], [2.015, 10.486, 9.549], [8.814, 4.104, 5.968], [8.344, 1.584, 5.654], [6.611, 7.559, 8.285], [1.002, 4.284, 5.572], [5.262, 9.753, 6.644], [1.362, 9.98, 6.452], [8.335, 0.04, 6.176], [10.143, 5.045, 6.067], [10.45, 1.446, 11.36], [5.351, 8.254, 6.021], [5.797, 5.964, 13.483], [10.008, 0.624, 12.636], [2.798, 0.661, 8.28], [9.78, 5.202, 12.632], [5.932, 8.874, 12.13], [0.115, 9.92, 16.166], [9.176, 7.733, 5.865], [5.084, 4.227, 6.806], [10.095, 8.07, 7.161], [2.203, 3.553, 6.398], [0.196, 9.522, 7.517], [6.27, 3.27, 6.238], [4.989, 9.603, 8.231], [3.494, 2.547, 15.712], [9.394, 0.018, 7.431], [9.028, 1.465, 10.449], [4.662, 5.215, 9.544], [2.123, 1.965, 6.093], [3.138, 5.704, 11.984], [7.072, 9.745, 12.776], [5.97, 5.052, 10.484], [6.756, 10.362, 6.515], [8.835, 9.25, 5.247], [2.969, 7.318, 11.84], [4.456, 9.459, 12.578], [10.26, 2.956, 8.888], [2.582, 0.539, 6.68], [6.294, 7.138, 6.738], [2.957, 9.572, 10.496], [7.734, 7.048, 6.057], [6.092, 7.434, 12.86], [8.25, 3.965, 10.405], [6.938, 4.114, 11.401], [7.015, 5.013, 12.863], [1.815, 5.006, 12.542], [1.26, 1.029, 10.5], [10.331, 5.324, 7.669], [7.558, 0.185, 15.715], [0.642, 5.027, 10.181], [8.764, 2.735, 9.456], [1.908, 4.769, 18.489], [3.7, 4.014, 5.99], [5.374, 8.214, 9.09], [8.875, 4.853, 19.125], [1.789, 7.334, 21.246], [5.286, 0.651, 22.774], [0.038, 0.965, 20.947], [5.286, 3.458, 22.712], [1.781, 2.329, 19.069], [8.79, 2.084, 21.241], [5.722, 0.669, 16.441], [5.585, 10.117, 18.104], [1.786, 0.652, 22.769], [3.561, 3.427, 18.572], [6.89, 2.234, 17.121], [5.29, 8.712, 22.72], [5.29, 7.336, 21.25], [5.162, 4.778, 18.41], [1.523, 10.192, 18.664], [3.54, 10.0, 22.345], [1.609, 7.541, 18.996], [0.04, 10.002, 22.343], [10.336, 5.118, 16.943], [3.538, 0.966, 20.954], [8.789, 5.899, 22.771], [5.284, 5.898, 22.773], [7.043, 8.744, 20.768], [3.416, 10.378, 14.489], [0.038, 6.218, 20.951], [8.75, 1.437, 16.83], [3.614, 1.737, 17.223], [1.787, 5.898, 22.767], [3.538, 6.219, 20.951], [1.785, 3.459, 22.706], [7.038, 6.219, 20.958], [5.988, 6.173, 15.066], [3.532, 3.488, 20.756], [0.036, 4.748, 22.336], [7.192, 7.649, 17.094], [0.038, 8.739, 20.765], [7.315, 5.016, 17.075], [0.109, 3.634, 18.592], [3.535, 4.748, 22.337], [5.287, 2.084, 21.244], [8.783, 2.37, 18.86], [4.353, 5.424, 13.027], [7.04, 10.002, 22.349], [5.296, 2.427, 19.2], [1.787, 2.083, 21.238], [7.041, 8.909, 18.696], [1.792, 8.71, 22.715], [8.787, 3.46, 22.71], [0.034, 3.49, 20.753], [1.707, 6.435, 17.302], [5.511, 6.316, 17.181], [10.421, 9.065, 18.753], [4.718, 1.792, 14.917], [7.037, 3.493, 20.758], [7.039, 0.969, 20.96], [8.79, 8.711, 22.723], [8.769, 2.652, 15.139], [5.505, 7.51, 19.02], [7.037, 4.749, 22.342], [6.978, 3.597, 18.642], [1.631, 0.789, 17.049], [8.752, 7.652, 19.222], [8.793, 0.652, 22.771], [8.783, 6.221, 17.746], [8.74, 10.141, 18.282], [2.836, 9.856, 16.259], [10.276, 7.678, 17.278], [0.146, 2.193, 17.072], [3.547, 8.742, 20.764], [5.181, 9.699, 15.169], [8.79, 7.338, 21.251], [7.951, 1.308, 13.238], [3.56, 8.896, 18.461], [3.629, 6.921, 17.086], [9.264, 7.69, 14.927], [2.123, 9.55, 13.17], [2.267, 1.67, 15.062], [1.376, 7.432, 15.49], [7.184, 8.527, 14.854], [9.018, 4.893, 14.629]]}, "structure_after_r2SCAN": {"cell_angstrom": [10.5, 10.5, 28.0], "elements": "O O O O O Si O Si O O O O Si O Si O Si O Si O O O O Si O Si Si Si O Si O O O Si O Si Si O Si Si O O Si O O Si O Si O O O O O O O Si Si O O O O Si O O O O O O Si O O Si O Hf O O O O Hf Hf O O Hf O O Hf O O Hf O Hf O O O O O Hf O Hf O O O O O O O Hf O O O Hf Hf Hf O O Hf O Hf Hf O O O Hf Hf Hf O O O O O O Hf Hf Hf O O Hf O O O O O O Hf La Ca O O O O O Ca La", "tags": "000101110101011001100000000101101110000000101101110011000101111110111101122221211211221121212222121122221221211221121212221111222112111211111212111111111", "positions_angstrom": [[1.98, 3.914, 7.986], [7.871, 2.614, 8.104], [5.545, 5.747, 6.608], [4.42, 6.828, 9.123], [4.013, 0.08, 6.028], [0.148, 8.263, 15.542], [3.447, 4.931, 10.546], [0.468, 4.57, 11.72], [9.98, 6.447, 5.226], [6.545, 2.612, 11.76], [4.756, 4.007, 8.376], [3.604, 3.991, 16.139], [0.583, 4.335, 8.716], [5.881, 8.677, 10.488], [3.021, 8.86, 11.908], [0.914, 9.46, 8.966], [7.845, 2.907, 6.489], [0.289, 2.97, 11.772], [2.035, 10.464, 9.542], [8.814, 4.104, 5.968], [8.344, 1.584, 5.654], [6.611, 7.559, 8.285], [1.002, 4.284, 5.572], [5.262, 9.753, 6.644], [1.362, 9.98, 6.452], [8.335, 0.04, 6.176], [10.143, 5.045, 6.067], [10.492, 1.434, 11.349], [5.351, 8.254, 6.021], [5.831, 5.9, 13.407], [10.05, 0.622, 12.628], [2.798, 0.661, 8.28], [9.786, 5.216, 12.564], [5.971, 8.809, 12.065], [0.236, 9.874, 16.047], [9.176, 7.733, 5.865], [5.084, 4.227, 6.806], [10.095, 8.07, 7.161], [2.203, 3.553, 6.398], [0.196, 9.522, 7.517], [6.27, 3.27, 6.238], [4.989, 9.603, 8.231], [3.631, 2.518, 15.552], [9.394, 0.018, 7.431], [9.055, 1.451, 10.445], [4.661, 5.218, 9.525], [2.123, 1.965, 6.093], [3.16, 5.652, 11.971], [7.136, 9.66, 12.687], [5.992, 5.087, 10.435], [6.756, 10.362, 6.515], [8.835, 9.25, 5.247], [3.013, 7.261, 11.792], [4.493, 9.389, 12.506], [10.26, 2.956, 8.888], [2.582, 0.539, 6.68], [6.294, 7.138, 6.738], [2.995, 9.51, 10.429], [7.734, 7.048, 6.057], [6.112, 7.35, 12.748], [8.27, 3.965, 10.373], [6.924, 4.082, 11.314], [7.014, 4.919, 12.796], [1.836, 4.96, 12.528], [1.312, 1.006, 10.517], [10.331, 5.324, 7.669], [7.656, 0.116, 15.584], [0.668, 5.044, 10.164], [8.772, 2.719, 9.448], [2.026, 4.73, 18.293], [3.7, 4.014, 5.99], [5.359, 8.205, 9.065], [8.996, 4.82, 18.976], [1.904, 7.298, 21.069], [5.402, 0.615, 22.597], [0.154, 0.929, 20.77], [5.401, 3.422, 22.535], [1.896, 2.3, 18.888], [8.905, 2.048, 21.064], [5.82, 0.629, 16.293], [5.699, 10.062, 17.942], [1.902, 0.616, 22.592], [3.683, 3.389, 18.403], [7.003, 2.182, 16.974], [5.406, 8.675, 22.543], [5.405, 7.299, 21.073], [5.28, 4.743, 18.299], [1.638, 10.171, 18.507], [3.655, 9.964, 22.168], [1.724, 7.508, 18.813], [0.156, 9.966, 22.166], [10.435, 5.065, 16.776], [3.654, 0.93, 20.777], [8.904, 5.863, 22.594], [5.399, 5.862, 22.596], [7.158, 8.707, 20.592], [3.509, 10.346, 14.348], [0.154, 6.182, 20.774], [8.848, 1.374, 16.683], [3.738, 1.702, 17.059], [1.902, 5.862, 22.59], [3.654, 6.182, 20.774], [1.9, 3.422, 22.529], [7.153, 6.183, 20.781], [6.093, 6.136, 14.969], [3.647, 3.452, 20.579], [0.151, 4.711, 22.159], [7.309, 7.595, 16.949], [0.154, 8.702, 20.588], [7.422, 4.967, 16.938], [0.229, 3.596, 18.412], [3.65, 4.712, 22.16], [5.403, 2.048, 21.068], [8.9, 2.332, 18.702], [4.368, 5.362, 13.018], [7.155, 9.965, 22.172], [5.41, 2.373, 19.021], [1.903, 2.047, 21.061], [7.168, 8.876, 18.526], [1.907, 8.673, 22.538], [8.903, 3.424, 22.533], [0.149, 3.453, 20.576], [1.826, 6.4, 17.122], [5.613, 6.273, 17.068], [10.551, 9.027, 18.571], [4.859, 1.764, 14.765], [7.152, 3.456, 20.582], [7.154, 0.933, 20.783], [8.906, 8.674, 22.546], [8.806, 2.589, 14.982], [5.619, 7.475, 18.86], [7.152, 4.713, 22.165], [7.086, 3.548, 18.479], [1.736, 0.768, 16.894], [8.879, 7.622, 19.051], [8.909, 0.616, 22.594], [8.899, 6.179, 17.6], [8.851, 10.103, 18.125], [2.946, 9.833, 16.119], [10.396, 7.624, 17.109], [0.239, 2.156, 16.899], [3.663, 8.706, 20.587], [5.276, 9.662, 15.021], [8.905, 7.302, 21.074], [7.936, 1.267, 13.093], [3.674, 8.868, 18.294], [3.744, 6.888, 16.924], [9.365, 7.672, 14.783], [2.154, 9.514, 13.079], [2.392, 1.656, 14.907], [1.497, 7.406, 15.318], [7.276, 8.468, 14.732], [8.997, 4.826, 14.546]]}, "run_times": ["melt and quench of 2 cells with the learned potential PET-MAD, 64 runs (153 atoms): 2,078 to 5,791 s each on 4 vCPUs (AMD EPYC, Intel Xeon).", "r²SCAN relaxation, 127 runs (153 atoms): 92 to 796 s each on 16 vCPUs (AMD EPYC, Intel Xeon).", "HSE06 single point, 4 runs (153 atoms): 467 to 1,190 s each on 16 vCPUs (AMD EPYC, Intel Xeon)."]}